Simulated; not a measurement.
{"formula": "YPdSn", "space_group": "P-62m", "property": "plasma frequency and Fermi velocity", "method": {"name": "r²SCAN", "program": "The DFT code and BoltzTraP2 26.3.1", "known_error": "In our tests on 28 metals, its plasma frequencies missed the measured ones by 13% in the median and were mostly too high, most of all in the magnets Fe and FeSn, at 1.7 and 2.6 times the measured."}, "notes": ["BoltzTraP2 interpolated the bands from 592 irreducible k-points. The sums over the Fermi surface are at 300 K, without spin–orbit coupling. The plasma frequency is Drude's, unscreened. All electrons are taken to have one mean free path λ, which isn't calculated. Correlations that make electrons heavier are left out.", "The remaining notes are on the crystal's structure and ground state.", "A crystal with this formula and space group has been made, but this one began from another, predicted structure, and needn't have the same arrangement of atoms."], "caution": "The crystal's structure or ground state is in some doubt; see the notes after the results.", "values": {"plasma_frequency_eV": 3.47, "rms_fermi_velocity_1e5_m_per_s": 4.31, "resistivity_times_mean_free_path_1e-16_ohm_m2": 18.8, "lowest_plasma_frequency_eV": 2.85, "highest_plasma_frequency_eV": 4.47, "resistivity_times_mean_free_path_along_best_axis_1e-16_ohm_m2": 12.3, "resistivity_times_mean_free_path_along_worst_axis_1e-16_ohm_m2": 25.3}, "structure": {"cell": {"a": 7.205, "c": 4.404}, "sites": [["Y", "3f", 0.4299, 0, 0], ["Pd", "3g", 0.7588, 0, 0.5], ["Sn", "1a", 0, 0, 0], ["Sn", "2d", "1/3", "2/3", 0.5]], "relaxed_in": "r²SCAN", "starting_structure": "a calculated one from the Open Quantum Materials Database"}, "ground_state": {"method": "r²SCAN", "program": "dft", "energy_above_hull_meV_per_atom": 99, "magnetic_order": "none"}, "notes_on_the_results": {"notes": ["The plasma frequency is 2.85 eV in the ab plane and 4.47 along c, with a root mean square of 3.47. On their own k-mesh, these sums have 0.55 states per eV and atom at the Fermi level.", "The resistivity times λ is 25.3 × 10⁻¹⁶ Ω m² in the ab plane and 12.3 along c, with a harmonic mean of 18.8.", "The remaining notes are on the crystal's structure and ground state.", "The crystal lies 99 meV per atom above another structure of this formula, one from the Materials Project in space group Pnma."]}, "run_times": {"this_property": ["r²SCAN single point with band energies, 2 runs (9 atoms, 324 k-points): 39 s (bands at 48 k-points) and 59 s (bands at 96 k-points) on 4 vCPUs (Intel Xeon).", "r²SCAN single point with band energies, 5 runs (9 atoms, 324 k-points): from 9 s (bands at 231 k-points) to 37 s (bands at 592 k-points) on 16 vCPUs, summing to 95 s.", "BoltzTraP2, band interpolation and Boltzmann transport, 4 runs (9 atoms, 5 bands): from 4 s (48 irreducible k-points) to 5 s (592 irreducible k-points) on 4 vCPUs (Intel Xeon), summing to 17 s.", "Together these used 33 vCPU-minutes."]}}